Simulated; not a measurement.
{"material": "amorphous Al₈₂Zr₁₈ oxide", "family": "amorphous high-κ oxides", "design": {"base": "Al", "second": "Zr", "second_percent": 18, "third": null, "third_percent": 0, "fourth": null, "fourth_percent": 0, "nitrogen": 0}, "nominal_atomic_percent": {"Al": 31.66, "O": 61.39, "Zr": 6.95}, "method": "One cell of this glass, which learned potentials quenched from the melt and DFT then relaxed. One cell's values scatter about the glass's. Springs kept the hot anions from pairing. So fast a quench leaves more disorder than a real glass has, and the composition may really crystallise or unmix. VASP then calculated the cells in r²SCAN+rVV10 at one k-point, without spin. A cell counts as relaxed if no force is over 0.15 eV/Å. A learned potential proposes how the ions follow a strain or a field, and directions in which it slides are pinned. That can leave one cell's modulus a fifth too high. The moduli are Voigt's averages, an upper bound. Neighbours are counted within 1.32 times the cation's usual distance to its three nearest anions, and their means are over the cations. The mean bond length averages each kind of bond's median. The formation energy is from the elements' crystals and molecules, whose runs had their own cutoff and k-meshes, with no correction. The electrons' responses are plain r²SCAN's. The spectrum is of independent electrons on a finer mesh, with the empty bands raised by HSE06's shift. Tauc's line is fitted where α is 30,000 to 200,000 per cm, and no gap is given where it ends well below the cells' lowest transitions. The index is at 633 nm, from ε∞ in a finite field, with that spectrum's dispersion.", "check_against_measurements": {"summary": "Against measurements on dense films and bulk glasses of oxides and oxynitrides, this method's mean error, and its root-mean-square error in a change, were: density 1% low and 5% (45 cases); Young's modulus 18% low and 21% (29 cases); index 1% high and 3% (34 cases); dielectric constant κ 3% low and 37% (76 cases); Tauc gap 13% low and 23% (31 cases, and 1 with no value). Over amorphous materials of all sorts, they were 1% high and 2% for 50 bond lengths, and 1% high and 13% for 53 coordination numbers. No formation energy or thermal conductivity was compared.", "properties": {"density": {"bar": "met", "least_change_taken_as_resolved": "12%"}, "Young's modulus": {"bar": "missed, with an error in a change of 21% (23% among films), against a bar of 11% and 64% for predicting no change", "least_change_taken_as_resolved": "26%"}, "refractive index": {"bar": "missed, with an error in a change of 4.1% among films, against a bar of 3.5% and 19% for predicting no change", "least_change_taken_as_resolved": "7%"}, "dielectric constant κ": {"bar": "missed, with an error in a change of 37% (45% among films), against a bar of 15% and 90% for predicting no change", "least_change_taken_as_resolved": "57%"}, "Tauc gap": {"bar": "missed, with an error in a change of 23%, against a bar of 9% and 39% for predicting no change", "least_change_taken_as_resolved": "26%"}, "mean bond length": {"bar": "missed, with an error in a change of 2.7% among films, against a bar of 2% and 22% for predicting no change", "least_change_taken_as_resolved": "4%"}, "mean coordination number": {"bar": "missed, with an error in a change of 13% (15% among films), against a bar of 10% and 69% for predicting no change", "least_change_taken_as_resolved": "17%"}}}, "atoms_in_the_cell": {"Al": 32, "O": 62, "Zr": 7}, "density_g_per_cm3": 3.835, "mean_coordination": 5.103, "mean_bond_length_angstrom": 1.908, "formation_energy_ev_per_atom": -3.303, "static_dielectric_constant": 16.892, "refractive_index": 1.815, "tauc_gap_ev": 5.568, "electronic_dielectric_constant": 3.228, "hse06_gap_between_levels_at_gamma_ev": 5.122, "failures": ["It gave no elastic constants. They came out unstable, which this method's noise can cause."], "structure_from_the_learned_potential": {"cubic_cell_side_angstrom": 10.268, "positions_angstrom": {"Al": [[5.576, 6.823, 8.024], [1.948, 9.655, 5.282], [0.723, 5.981, 5.634], [0.343, 3.441, 6.67], [3.49, 0.701, 2.69], [0.349, 3.417, 3.541], [9.658, 1.632, 10.167], [6.109, 1.403, 3.234], [7.936, 4.196, 3.684], [8.117, 5.352, 6.657], [4.958, 3.81, 3.292], [5.224, 1.466, 0.261], [6.88, 6.988, 4.264], [5.794, 4.097, 8.44], [9.926, 7.36, 8.441], [5.786, 2.179, 6.236], [7.155, 3.447, 0.836], [8.282, 10.066, 1.927], [1.314, 5.39, 9.274], [8.434, 2.603, 8.111], [3.893, 6.63, 5.277], [2.751, 5.614, 3.118], [0.698, 0.295, 2.492], [9.143, 8.259, 5.722], [4.456, 9.081, 10.046], [9.405, 7.476, 2.966], [2.852, 8.481, 7.777], [3.849, 6.188, 0.018], [3.086, 4.601, 7.401], [1.432, 7.651, 1.248], [2.266, 0.436, 0.183], [9.577, 5.133, 0.83]], "O": [[8.599, 9.511, 6.956], [7.614, 0.487, 3.403], [0.298, 4.294, 5.13], [9.141, 4.131, 7.421], [5.268, 7.526, 4.616], [1.383, 9.404, 1.07], [4.28, 5.206, 4.044], [4.568, 0.862, 6.576], [7.592, 5.47, 4.908], [9.334, 4.226, 2.556], [8.318, 2.856, 4.709], [2.245, 6.191, 4.87], [5.344, 5.618, 9.468], [6.592, 1.62, 1.469], [2.951, 4.637, 9.23], [6.593, 5.424, 7.42], [3.733, 5.043, 1.48], [4.901, 0.183, 3.692], [0.179, 1.651, 3.764], [2.024, 3.086, 7.068], [0.834, 4.179, 0.342], [0.925, 1.199, 9.357], [6.83, 2.822, 7.529], [4.21, 2.436, 2.36], [5.677, 0.05, 9.444], [1.108, 8.189, 7.716], [3.492, 1.955, 9.866], [1.944, 1.491, 1.663], [6.883, 0.776, 5.818], [1.919, 0.394, 6.769], [4.136, 7.746, 8.774], [5.842, 3.106, 9.948], [5.616, 2.687, 4.519], [9.203, 6.803, 6.872], [9.749, 1.836, 6.844], [2.185, 10.185, 3.643], [2.43, 7.195, 2.54], [7.123, 7.417, 9.077], [4.014, 0.038, 1.073], [9.965, 7.058, 4.58], [2.113, 6.808, 10.107], [7.585, 8.435, 4.933], [0.156, 9.549, 5.483], [6.576, 4.025, 2.542], [10.155, 6.733, 1.586], [9.92, 5.963, 9.423], [9.46, 8.853, 9.188], [7.473, 9.008, 0.788], [6.005, 8.487, 7.222], [1.341, 5.427, 7.345], [9.631, 9.213, 2.845], [7.77, 5.189, 0.632], [8.667, 3.079, 9.984], [4.098, 6.033, 6.92], [4.869, 7.604, 0.821], [4.477, 3.379, 7.36], [8.603, 0.929, 8.879], [1.852, 4.053, 2.876], [9.538, 0.92, 1.415], [3.273, 8.568, 5.979], [3.009, 9.854, 8.991], [7.667, 7.006, 2.699]], "Zr": [[6.807, 7.0, 0.737], [5.599, 9.456, 5.532], [2.639, 3.424, 0.951], [8.823, 0.984, 4.988], [0.095, 10.192, 7.77], [3.193, 1.577, 7.805], [7.421, 9.38, 8.735]]}}, "structure_relaxed_by_dft": {"cubic_cell_side_angstrom": 10.259, "positions_angstrom": {"Al": [[5.572, 6.822, 8.017], [1.948, 9.647, 5.274], [0.728, 5.974, 5.623], [0.337, 3.435, 6.658], [3.491, 0.704, 2.691], [0.348, 3.406, 3.534], [9.655, 1.64, 10.165], [6.129, 1.401, 3.247], [7.926, 4.194, 3.681], [8.108, 5.35, 6.652], [4.952, 3.805, 3.294], [5.223, 1.466, 0.263], [6.874, 6.986, 4.258], [5.787, 4.1, 8.437], [9.923, 7.342, 8.431], [5.774, 2.179, 6.236], [7.145, 3.446, 0.839], [8.286, 10.042, 1.93], [1.306, 5.372, 9.267], [8.422, 2.6, 8.105], [3.893, 6.624, 5.271], [2.756, 5.617, 3.107], [0.698, 0.291, 2.489], [9.136, 8.254, 5.716], [4.45, 9.074, 10.042], [9.402, 7.46, 2.963], [2.853, 8.482, 7.766], [3.842, 6.191, 0.016], [3.075, 4.601, 7.393], [1.431, 7.646, 1.246], [2.265, 0.44, 0.183], [9.565, 5.12, 0.826]], "O": [[8.595, 9.516, 6.941], [7.616, 0.462, 3.405], [0.297, 4.289, 5.119], [9.127, 4.123, 7.408], [5.263, 7.522, 4.618], [1.378, 9.396, 1.058], [4.286, 5.211, 4.036], [4.569, 0.856, 6.583], [7.587, 5.468, 4.905], [9.322, 4.213, 2.547], [8.309, 2.843, 4.69], [2.248, 6.182, 4.861], [5.332, 5.613, 9.459], [6.58, 1.631, 1.479], [2.947, 4.631, 9.221], [6.587, 5.423, 7.419], [3.733, 5.051, 1.479], [4.904, 0.191, 3.694], [0.187, 1.641, 3.764], [2.014, 3.084, 7.061], [0.824, 4.155, 0.337], [0.926, 1.201, 9.349], [6.818, 2.819, 7.526], [4.188, 2.444, 2.366], [5.672, 0.056, 9.435], [1.11, 8.178, 7.703], [3.49, 1.953, 9.857], [1.936, 1.493, 1.659], [6.876, 0.78, 5.815], [1.929, 0.379, 6.765], [4.129, 7.744, 8.768], [5.831, 3.106, 9.94], [5.607, 2.684, 4.522], [9.185, 6.801, 6.869], [9.741, 1.831, 6.842], [2.187, 10.18, 3.637], [2.441, 7.201, 2.532], [7.115, 7.411, 9.067], [4.01, 0.048, 1.072], [9.96, 7.048, 4.577], [2.104, 6.793, 10.101], [7.581, 8.431, 4.927], [0.159, 9.54, 5.471], [6.567, 4.022, 2.542], [10.159, 6.712, 1.591], [9.904, 5.953, 9.42], [9.449, 8.838, 9.171], [7.476, 9.0, 0.782], [5.999, 8.48, 7.218], [1.334, 5.425, 7.338], [9.638, 9.193, 2.836], [7.759, 5.189, 0.631], [8.648, 3.078, 9.975], [4.093, 6.027, 6.915], [4.858, 7.607, 0.82], [4.468, 3.375, 7.351], [8.604, 0.931, 8.877], [1.847, 4.06, 2.87], [9.528, 0.919, 1.418], [3.274, 8.562, 5.972], [3.003, 9.85, 8.984], [7.666, 7.0, 2.695]], "Zr": [[6.796, 6.996, 0.732], [5.589, 9.451, 5.522], [2.647, 3.427, 0.953], [8.822, 0.971, 4.997], [0.097, 10.176, 7.769], [3.186, 1.58, 7.802], [7.411, 9.376, 8.721]]}}, "run_times": ["melt and quench on the learned potential PET-MAD-S 1.6 (with VASP's single points, to correct its pressure), 6 runs (101 atoms): 3,335 to 5,422 s each on 4 vCPUs (AMD EPYC, Intel Xeon).", "r²SCAN+rVV10 relaxation in VASP, 6 runs (101 atoms): 153 to 423 s each on 16 vCPUs (AMD EPYC, Intel Xeon).", "r²SCAN response to a field in VASP, 4 runs (101 atoms): 501 to 1,337 s each on 16 vCPUs (AMD EPYC, Intel Xeon).", "r²SCAN+rVV10 force constants in VASP, 4 runs (101 atoms): 334 to 976 s each on 16 vCPUs (AMD EPYC, Intel Xeon).", "r²SCAN+rVV10 elastic constants in VASP, 5 runs (101 atoms): 759 to 1,149 s each on 16 vCPUs (AMD EPYC, Intel Xeon).", "HSE06 levels in VASP, 4 runs (101 atoms): 106 to 178 s each on 16 vCPUs (AMD EPYC, Intel Xeon).", "r²SCAN optical spectrum in VASP, 4 runs (101 atoms): 325 to 666 s each on 16 vCPUs (AMD EPYC, Intel Xeon).", "r²SCAN+rVV10 elastic constants in VASP, with no result: 842 s on 16 vCPUs (AMD EPYC)."]}